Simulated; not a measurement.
{"formula": "CaAl4O7", "space_group": "C2/c", "property": "band gap under pressure", "method": {"name": "r²SCAN, from cells of slightly less and more volume with the shape and atoms relaxed, at 0 K", "program": "dft", "known_error": "In our tests of r²SCAN on nine mostly stiff crystals without moments, the gap's dE/d ln V was on average 1.0 eV from the measured one and its dE/dP 7 meV per GPa, though a soft crystal's error per GPa can be many times that."}, "notes": ["The remaining notes are on the crystal's structure and ground state.", "A crystal with this formula and space group has been made, but this one began from another, predicted structure, and needn't have the same arrangement of atoms.", "The gap in r²SCAN is typically 20 to 30% too narrow, by our tests."], "values": {"gap_slope_with_pressure_meV_per_GPa": 43.1, "gap_slope_with_log_volume_eV": -5.34, "least_direct_gap_slope_with_log_volume_eV": -5.0, "hydrostatic_bulk_modulus_GPa": 124}, "measured": ["Measured: bulk modulus 123 GPa (single crystal, high-pressure synchrotron single-crystal X-ray diffraction)."], "structure": {"cell": {"a": 12.647, "b": 9.104, "c": 5.207, "beta": 98.29}, "sites": [["Ca", "4e", 0, 0.1456, 0.25], ["Al", "8f", 0.1099, 0.4414, 0.5077], ["Al", "8f", 0.1704, 0.0938, 0.7213], ["O", "4e", 0, 0.4954, 0.25], ["O", "8f", 0.1147, 0.041, -0.0057], ["O", "8f", 0.1167, 0.2557, 0.5839], ["O", "8f", 0.1908, 0.4416, 0.2343]], "relaxed_in": "r²SCAN", "starting_structure": "a calculated one from the Open Quantum Materials Database"}, "ground_state": {"method": "r²SCAN", "program": "dft", "energy_above_hull_meV_per_atom": 52, "band_gap_eV": 5.1, "magnetic_order": "none"}, "notes_on_the_results": {"notes": ["With 2% less and more volume (steps of 0.02 in ln V), and the shape and atoms relaxed, the pressure changes by +2.55 and −2.41 GPa, which is a bulk modulus of 124 GPa. Each 1% of volume changes a by 0.33%, b by 0.38% and c by 0.31%, and the angles too.", "The r²SCAN gap changes by +107 meV when squeezed and by −107 meV when stretched, so dE/d ln V is −5.34 eV and dE/dP is 43.1 meV per GPa.", "The least direct gap changes by +98 meV when squeezed and by −102 meV when stretched, so its dE/d ln V is −5.00 eV and its dE/dP is 40.3 meV per GPa.", "The remaining notes are on the crystal's structure and ground state.", "Another structure of this formula, a measured one (COD 3500014) in space group C2/c too but with its atoms arranged differently, lies 49 meV per atom below the crystal."]}, "run_times": {"this_property": ["r²SCAN relaxation in a fixed cell, 7 runs (24 atoms, 147 k-points): from 15 s (2 steps) to 28 s (5 steps) on 16 vCPUs (AMD EPYC), summing to 2.4 min.", "r²SCAN single point with band energies, 3 runs (24 atoms, 30 k-points): from 9 s to 12 s (both of those: bands at 59 k-points) on 16 vCPUs (AMD EPYC), summing to 30 s.", "Together these used 46 vCPU-minutes."]}}